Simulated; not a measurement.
{"formula": "C20H15BrN2OS", "space_group": "P-1", "property": "orbital make-up of the electronic states", "method": {"name": "r²SCAN+rVV10, with Löwdin's projections of the states", "program": "our DFT code", "known_error": "In our tests on 61 crystals, our DFT code and VASP agreed within 0.05 eV on a centre and 1 point on a share nine times in ten, but another choice of orbitals often changes a share by 10 to 60% of itself, and typically moves a centre by 0.1 eV, or by 0.3 for an early metal's d and 0.7 for a metal's p."}, "notes": ["Our DFT code projects the states on free atoms' orbitals, made orthogonal by Löwdin's method, and our own script averages over energy, so counts and shares are approximate.", "A shell's centre is the mean energy of the middle 80% of its filled states, over all its element's atoms, and its marks are the means around their 10% and 90% points. Its count includes its share of the bonds, so a formally empty shell has one too.", "Energies are from the valence-band top, and states are counted down to −12 eV. A shell may have gaps between its marks, so its centre is a mean and needn't be a level. Weight in a distant band can pull a mark far out, and the centre too.", "The shares of the highest filled and the lowest empty state are means over any states that are degenerate with them. Those within 0.3 eV can differ, since a flatter band nearby can outweigh that state.", "The rest of the states lies in shells that aren't named, such as most elements' outer s, or in no orbital, as between the atoms.", "These states are calculated without spin–orbit coupling, which would split Br 4p.", "The remaining notes are on the crystal's structure and ground state.", "In a crystal of molecules, the gap in r²SCAN+rVV10 was typically 35 to 45% narrower than by G₀W₀ in our tests."], "caution": "Some of these results are doubtful; see the notes after them.", "values": {"filled_shells": {"C 2p": {"electrons_per_atom": 2.8, "centre_eV": -4.97, "lower_mark_eV": -9.8, "upper_mark_eV": -1.2}, "H 1s": {"electrons_per_atom": 0.7, "centre_eV": -6.04, "lower_mark_eV": -10.1, "upper_mark_eV": -3.3}, "O 2p": {"electrons_per_atom": 4.6, "centre_eV": -3.57, "lower_mark_eV": -6.9, "upper_mark_eV": -1.0}, "N 2p": {"electrons_per_atom": 3.5, "centre_eV": -6.2, "lower_mark_eV": -11.0, "upper_mark_eV": -1.1}, "S 3p": {"electrons_per_atom": 4.3, "centre_eV": -1.31, "lower_mark_eV": -4.9, "upper_mark_eV": -0.1}, "Br 4p": {"electrons_per_atom": 5.0, "centre_eV": -2.52, "lower_mark_eV": -5.8, "upper_mark_eV": -0.9}}, "shares_within_0.3_eV_of_the_valence_band_top_percent": {"S 3p": 60, "C 2p": 24, "N 2p": 11, "O 2p": 2, "H 1s": 1, "the rest": 2}, "shares_within_0.3_eV_of_the_conduction_band_bottom_percent": {"C 2p": 67, "O 2p": 11, "S 3p": 8, "N 2p": 6, "Br 4p": 1, "H 1s": 1, "the rest": 5}, "shares_of_the_highest_filled_state_percent": {"S 3p": 70, "C 2p": 22, "N 2p": 5, "H 1s": 1, "the rest": 2}, "shares_of_the_lowest_empty_state_percent": {"C 2p": 66, "O 2p": 11, "S 3p": 9, "N 2p": 6, "H 1s": 1, "Br 4p": 1, "the rest": 5}}, "structure": {"cell": {"a": 6.668, "b": 9.818, "c": 13.128, "alpha": 90.18, "beta": 80.49, "gamma": 90.7}, "sites": [["C", "2i", 0.0171, 0.4164, 0.143], ["C", "2i", 0.0409, 0.7193, 0.8634], ["C", "2i", 0.0736, 0.1737, 0.4926], ["C", "2i", 0.0825, 0.1742, 0.2804], ["C", "2i", 0.1024, 0.8402, 0.6533], ["C", "2i", 0.1063, 0.8397, 0.5473], ["C", "2i", 0.1102, 0.4822, 0.8815], ["C", "2i", 0.1842, 0.8951, 0.2121], ["C", "2i", 0.2049, 0.0989, 0.1027], ["C", "2i", 0.2232, 0.7556, 0.895], ["C", "2i", 0.2205, 0.6687, 0.2888], ["C", "2i", 0.2576, 0.1894, 0.4261], ["C", "2i", 0.2629, 0.1906, 0.3197], ["C", "2i", 0.2956, 0.5169, 0.9103], ["C", "2i", 0.3106, 0.7928, 0.2536], ["C", "2i", 0.3511, 0.6532, 0.9179], ["C", "2i", 0.3299, 0.5706, 0.331], ["C", "2i", 0.3769, 0.2774, 0.6934], ["C", "2i", 0.4681, 0.4011, 0.6617], ["C", "2i", 0.4877, 0.1804, 0.7361], ["H", "2i", 0.0694, 0.1696, 0.5753], ["H", "2i", 0.0651, 0.3758, 0.8795], ["H", "2i", 0.0634, 0.648, 0.282], ["H", "2i", 0.1616, 0.4414, 0.1665], ["H", "2i", 0.2409, 0.8528, 0.6855], ["H", "2i", 0.2497, 0.8522, 0.4953], ["H", "2i", 0.2204, 0.2555, 0.6876], ["H", "2i", 0.262, 0.8627, 0.9019], ["H", "2i", 0.26, 0.474, 0.3572], ["H", "2i", 0.3975, 0.2034, 0.457], ["H", "2i", 0.3953, 0.4368, 0.9277], ["H", "2i", 0.4051, 0.2062, 0.2672], ["H", "2i", 0.4255, 0.9559, 0.1002], ["H", "2i", 0.4145, 0.084, 0.7604], ["H", "2i", 0.4942, 0.6809, 0.9419], ["O", "2i", -0.0001, 0.8986, 0.2372], ["N", "2i", 0.0839, 0.1774, 0.171], ["N", "2i", 0.2913, 0.9878, 0.1431], ["S", "2i", 0.2562, 0.1333, 0.9763], ["Br", "2i", 0.3092, 0.536, 0.6115]], "relaxed_in": "r²SCAN+rVV10", "starting_structure": "a measured one from the Crystallography Open Database"}, "ground_state": {"method": "r²SCAN+rVV10", "program": "our DFT code", "energy_above_hull_meV_per_atom": 240, "magnetic_order": "none"}, "notes_on_the_results": {"notes": ["What a shell has below the lowest energy that is counted, as in the 2s bands of N, O and F, is left out, so its count can be short. That limit may run through a band here, so the marks and centres of H 1s and N 2p may depend on it.", "The remaining notes are on the crystal's structure and ground state.", "Its volume ends 5% smaller than in the measured structure from which it began. The calculation leaves out thermal and zero-point expansion."]}, "run_times": {"this_property": ["Our DFT code, r²SCAN+rVV10 single point with density of states (80 atoms, 36 k-points, 270-point k-mesh for the density of states): 7.7 min on 16 vCPUs (Intel Xeon)."]}}